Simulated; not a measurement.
{"formula": "CsTlHg2F8", "space_group": "P2/m", "property": "spin–orbit splittings at the band edges", "method": {"name": "r²SCAN with spin–orbit coupling", "program": "dft", "known_error": "In our tests on 11 semiconductors with no atom heavier than tellurium, r²SCAN's split-off energies were typically 5% under the measured ones (in Carrier and Wei, arXiv:cond-mat/0403409), while its gaps are usually too narrow, and its spin splittings have had only one test against measurement (Sakano et al., arXiv:1205.3005)."}, "notes": ["The bands, and so the gap, were made self-consistent with spin–orbit coupling, with no atom moved.", "The crystal has an inversion, which with time reversal keeps every level twofold, so no band's spins are split.", "Coordinates of k are in the reciprocal axes of the conventional cell.", "The remaining notes are on the crystal's structure and ground state.", "The gap of a halide in r²SCAN is typically 25 to 35% too narrow, by our tests."], "structure": {"cell": {"a": 5.564, "b": 4.313, "c": 9.156, "beta": 93.65}, "sites": [["Cs", "1a", 0, 0, 0], ["Tl", "1c", 0, 0, 0.5], ["Hg", "2n", 0.4838, 0.5, 0.7029], ["F", "2m", 0.2309, 0, 0.7033], ["F", "2m", 0.2668, 0, 0.3455], ["F", "2n", 0.2325, 0.5, 0.5211], ["F", "2n", 0.3078, 0.5, 0.1086]], "relaxed_in": "r²SCAN", "starting_structure": "a calculated one from the Alexandria database"}, "values": {"r²SCAN_gap_without_the_coupling_eV": 2.38, "r²SCAN_gap_with_the_coupling_eV": 2.3, "valence_top_at": "zone-boundary point k = (0, 0.5, 0.5)", "conduction_bottom_at": "Γ", "valence_spin_splitting_meV": 0, "valence_spin_splitting_coefficient_α_eV_Å": 0, "conduction_spin_splitting_meV": 0, "conduction_spin_splitting_coefficient_α_eV_Å": 0}, "ground_state": {"method": "r²SCAN", "program": "dft", "energy_above_hull_meV_per_atom": 62, "magnetic_order": "none"}, "notes_on_the_results": {"notes": ["Without the coupling, neither edge is a threefold level that lies clear of the other bands, so no split-off energy is given.", "The remaining notes are on the crystal's structure and ground state.", "The crystal's relaxation began in space group P-1 with 12 atoms in the primitive cell, and ended within 0.03 Å of the higher symmetry of space group P2/m."]}, "run_times": {"this_property": ["r²SCAN+SOC single point with band energies (12 atoms, 40 k-points, with a search for the band edges over many further k-points): 17 s on 16 vCPUs (Intel Xeon)."]}}